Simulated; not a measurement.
{"step": "CH3C(O)CHC(O)CHO* + O* → CH3C(O)CHC(O)CO* + OH*", "face": "Cu(111)", "about": "Part of a network of reactions for the thermal atomic layer deposition of Cu on itself. The slab was cut from the crystal at rev-vdW-DF2's lattice (a = 3.608 Å), and is 6.2 Å thick, with its lowest 50% of atoms held. In rev-vdW-DF2's tests of this slab with Cl, CO and an adatom, a finer k-mesh than the energies' moved an energy of adsorption by up to 0.02 eV (1.4%), a wider cell (where the site was the same) by 0.03 eV (2.2%), and more held layers by 0.04 eV (3.0%), where the percentages are of those energies' mean size.", "method": "Plane-wave PAW DFT in our DFT code. rev-vdW-DF2 made the structures and vibrations, from starts that learned potentials proposed, and r²SCAN+rVV10, optB88-vdW and RPBE are single points on those structures. optB88-vdW is close kin to rev-vdW-DF2, so their agreement shows little, and RPBE has no dispersion, so it binds large fragments too weakly. A star marks what is adsorbed. Each fragment is alone in its cell on a clean face, where a film that grows is crowded and rough. Energies are electronic, with no zero-point energy unless they say so. The slab is Cu64, with its lowest 32 atoms held, in a cell of 0.90 nm² by 22.5 Å, with a dipole correction. Its k-mesh is 2×2 shifted for structures and 4×4 shifted for energies, which are extrapolated from a Gaussian smearing of 0.2 eV. Each energy had a search for lower electronic states. rev-vdW-DF2's also tested for a magnet, and the other methods have spin only where it found one. Wavenumbers are with the slab held still, so by the reduced mass the stretch of a bond to one of its atoms is too low, by up to about half where that atom is much the lighter. Reactants and products are each at their lowest found, and apart, from runs that aren't among those timed here. Atoms count as bonded within 1.22 times the sum of their covalent radii plus 0.1 Å, and hollows of different stacking aren't told apart.", "search": "The learned potential PET-MAD began 18 scans and 40 guesses with the bonds half made, and refined the lowest, which it also tried at 24 other places. Another learned potential climbed from 32 copies of the lowest tops. DFT tried 4 of the lowest paths, and a lower one may exist. Moves between sites and conformers are taken to be faster than the step. One calculator jumped between all these structures, which is the likely cause of any warning on its trajectory's energy.", "known_errors": ["Against 15 barriers of small molecules on Ru, Rh, Ir and NiAl, derived from measurements (three are those of functionals that match molecular beams, one of them RPBE), the mean absolute error was 0.41 eV (46% of the mean size) in rev-vdW-DF2, 0.50 (55%) in r²SCAN+rVV10, 0.35 (39%) in optB88-vdW and 0.16 (18%) in RPBE. On average rev-vdW-DF2 put the 7 from the gas 0.56 eV (77%) too low, the 5 splittings on the surface 0.29 eV (31%) too low and the 3 recombinations 0.28 eV (22%) too high. In rev-vdW-DF2, 29 differences between them of over 0.2 eV (0.87 on average) were 58% off, and 86% had the right sign. So rev-vdW-DF2 missed our pass mark (0.2 eV and 25%, with differences under 50% off and 85% right in sign). RPBE met it. Trends between faces are barely tested. No measured case had a halogen, a precursor or a large ligand, or was on Mo or a silicide.", "A random 162 steps were searched again on PET-MAD alone, about three times as hard and from another seed. In rev-vdW-DF2 its top was over 0.1 eV lower (about 14% of a typical barrier) in 24, and that much higher in 11. Only 10 of the lower ones were converged saddles that lead to the products, and those were at most 0.5 eV lower.", "As a test of the program alone, VASP made r²SCAN+rVV10 single points on the same structures for 1099 steps of smaller fragments without spin. Its barriers differed from our DFT code's by a mean 0.004 eV (0.6% of their mean size), and by at most 0.03."], "outcome": "The top is a saddle that was converged on DFT's forces, with a negative curvature along its mode. DFT relaxations from its two sides gave the structures before and after it. Those could stop at 0.05 eV/Å, so either may be a shelf and no true minimum.", "top_above_the_reactants_eV": {"rev-vdW-DF2": 0.97, "r²SCAN+rVV10": 1.31, "optB88-vdW": 0.91, "RPBE": 0.42, "range": "0.89 eV, 99% of their mean size (0.40 eV without RPBE)"}, "reaction_energy_eV": {"rev-vdW-DF2": -0.1, "r²SCAN+rVV10": 0.04, "optB88-vdW": -0.1, "RPBE": -0.42, "range": "0.46 eV, 279% of their mean size (0.14 eV without RPBE)", "signs": "differ"}, "rates": {"about": "By transition-state theory, at kT/h over the highest in free energy of the top and the two sides, with no tunnelling, diffusion or count of equivalent paths. Where two fragments meet, a constant is per site, and is to be multiplied by both coverages. The adsorbate's atoms vibrate harmonically on a rigid slab, with imaginary modes and those under 50 cm⁻¹ raised to that, which understates the entropy of what is loosely bound.", "°C": [200, 300, 400], "forward": {"rev-vdW-DF2_zero_point_change_to_the_top_eV": -0.15, "rev-vdW-DF2_prefactor_over_the_top_at_300_°C_per_s": "1.9e+14", "log10_rate_constant_per_s": {"rev-vdW-DF2": [5.5, 7.1, 8.2], "r²SCAN+rVV10": [1.8, 4.1, 5.7], "optB88-vdW": [6.1, 7.6, 8.7], "RPBE": [11.3, 11.9, 12.4], "range": [9.5, 7.8, 6.7], "range_without_RPBE": [4.3, 3.5, 3.0]}}, "backward": {"rev-vdW-DF2_zero_point_change_to_the_top_eV": -0.12, "rev-vdW-DF2_prefactor_over_the_top_at_300_°C_per_s": "8.0e+12", "log10_rate_constant_per_s": {"rev-vdW-DF2": [2.8, 4.6, 5.8], "r²SCAN+rVV10": [0.7, 2.8, 4.3], "optB88-vdW": [3.4, 5.1, 6.3], "RPBE": [5.2, 6.6, 7.5], "range": [4.5, 3.8, 3.2], "range_without_RPBE": [2.7, 2.3, 2.0]}}}, "in_rev-vdW-DF2": {"apart": {"CH3C(O)CHC(O)CHO*": "O to 1 Cu (×2); C to 1 Cu (×3); O to 2 Cu", "O*": "O to 3 Cu", "CH3C(O)CHC(O)CO*": "O to 1 Cu (×2); C to 1 Cu (×2)", "OH*": "O to 3 Cu"}, "along_the_path": {"before": {"eV_against_the_top_on_the_structures_mesh": -0.83, "parting_C11–H12_Å": 1.12, "forming_H12–O14_Å": 2.75, "bonded": "O to 2 Cu (×2); O to 3 Cu"}, "top": {"eV_against_the_top_on_the_structures_mesh": 0.0, "parting_C11–H12_Å": 1.5, "forming_H12–O14_Å": 1.12, "bonded": "O to 2 Cu; O to 1 Cu; O to 3 Cu"}, "after": {"eV_against_the_top_on_the_structures_mesh": -0.1, "parting_C11–H12_Å": 3.17, "forming_H12–O14_Å": 0.97, "bonded": "O to 2 Cu (×2); O to 3 Cu"}}, "at_the_top": {"bonds_to_the_slab_Å": {"O6–Cu(s)": [2.06, 2.15], "O10–Cu(s)": [2.11], "O14–Cu(s)": [1.97, 1.98, 1.99]}, "own_bonds_Å": {"C1–C5": 1.5, "C5–O6": 1.29, "C5–C7": 1.4, "C7–C9": 1.41, "C9–O10": 1.28, "C9–C11": 1.51, "C11–O13": 1.19}, "bader_charge_e": -1.49, "bader_charges_e": {"C1": 0.01, "C5": 0.73, "O6": -1.15, "C7": -0.04, "C9": 0.74, "O10": -1.13, "C11": 0.86, "O13": -1.04, "O14": -1.06}, "work_function_eV": {"clean": 5.02, "with_it": 4.75}, "d_band_centre_of_the_bonded_atoms_when_clean_eV": -2.44, "largest_move_of_a_slab_atom_Å": 0.11, "wavenumbers_cm-1": "558i 37 46 63 90 95 133 143 154 169 179 273 289 291 351 387 430 497 544 573 633 760 779 854 930 994 999 1037 1093 1204 1257 1331 1342 1398 1413 1447 1481 1778 2918 2987 3052 3097", "structure_Å": "C1 0.00 0.00 3.55; H2 0.46 -1.00 3.58; H3 -0.92 -0.09 2.93; H4 -0.28 0.32 4.56; C5 0.93 0.96 2.87; O6 1.40 0.60 1.72; C7 1.23 2.20 3.45; H8 0.76 2.45 4.41; C9 2.06 3.18 2.88; O10 2.77 3.06 1.82; C11 1.90 4.59 3.41; H12 1.14 5.24 2.29; O13 2.29 5.11 4.40; O14 0.78 5.52 1.26; Cu(s) 0.71 -0.41 0.06; Cu(s) 2.04 1.84 0.08; Cu(s) 3.35 4.07 0.06; Cu(s) 0.68 4.01 -0.02; Cu(s) -0.61 6.30 0.08; Cu(s) 2.09 6.33 0.03"}}, "run_times": ["a search for a fragment's poses with the learned potential PET-MAD (77 atoms): 1,027 s on 16 vCPUs (Intel Xeon).", "a search for a step's saddles with the learned potential PET-MAD (78 atoms): 760 s on 16 vCPUs (AMD EPYC).", "rev-vdW-DF2 search for a saddle and its ends in our DFT code, with the learned potential PET-MAD choosing the steps, 2 runs (78 atoms): 710 to 6,220 s each on 16 vCPUs (Intel Xeon).", "rev-vdW-DF2 relaxation of a slab in our DFT code (64 atoms): 33 s on 16 vCPUs (AMD EPYC).", "rev-vdW-DF2 single point on a slab in our DFT code, with a search for lower electronic states, 3 runs (64 to 78 atoms): 61 to 2,674 s each on 16 vCPUs (AMD EPYC, Intel Xeon).", "r²SCAN+rVV10 single point on a slab in our DFT code, with a search for lower electronic states, 2 runs (64 to 78 atoms): 156 to 794 s each on 16 vCPUs (AMD EPYC, Intel Xeon).", "optB88-vdW single point on a slab in our DFT code, with a search for lower electronic states, 2 runs (64 to 78 atoms): 51 to 233 s each on 16 vCPUs (AMD EPYC, Intel Xeon).", "RPBE single point on a slab in our DFT code, with a search for lower electronic states, 2 runs (64 to 78 atoms): 42 to 171 s each on 16 vCPUs (AMD EPYC, Intel Xeon).", "searches for saddles and their ends with a learned potential, and not DFT (78 atoms): 26 s on one shared H100.", "rev-vdW-DF2 force constants of an adsorbate by finite differences in our DFT code, 3 runs (78 atoms): 353 to 595 s each on 16 vCPUs (AMD EPYC, Intel Xeon)."]}